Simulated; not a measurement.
{"step": "CH3CH2CHC* → CH3CHCHC* + H*", "face": "RhAl(110)", "about": "Part of a network of reactions for the thermal atomic layer deposition of RhAl on itself. The slab was cut from the crystal at rev-vdW-DF2's lattice (a = 2.990 Å), and is 6.4 Å thick, with its lowest 50% of atoms held and Al and Rh outermost. In rev-vdW-DF2 it had the lowest surface energy of 8 endings of 5 low-index faces that aren't polar, each in its smallest cell, at chemical potentials midway between those of the film's equilibria with its two neighbouring solids. In rev-vdW-DF2's tests of this slab with Cl, CO and an adatom, a finer k-mesh than the energies' moved an energy of adsorption by up to 0.04 eV (2.3%), a wider cell (where the site was the same) by 0.009 eV (0.5%), and more held layers by 0.06 eV (3.7%), where the percentages are of those energies' mean size.", "method": "Plane-wave PAW DFT in our DFT code. rev-vdW-DF2 made the structures and vibrations, from starts that learned potentials proposed, and r²SCAN+rVV10, optB88-vdW and RPBE are single points on those structures. optB88-vdW is close kin to rev-vdW-DF2, so their agreement shows little, and RPBE has no dispersion, so it binds large fragments too weakly. A star marks what is adsorbed. Each fragment is alone in its cell on a clean face, where a film that grows is crowded and rough. Energies are electronic, with no zero-point energy unless they say so. The slab is Al32Rh32, with its lowest 32 atoms held, in a cell of 1.01 nm² by 25 Å, with a dipole correction. Its k-mesh is 2×2 shifted for structures and 3×3 for energies, which are extrapolated from a Gaussian smearing of 0.2 eV. Each energy had a search for lower electronic states. rev-vdW-DF2's also tested for a magnet, and the other methods have spin only where it found one. Wavenumbers are with the slab held still, so by the reduced mass the stretch of a bond to one of its atoms is too low, by up to about half where that atom is much the lighter. Reactants and products are each at their lowest found, and apart, from runs that aren't among those timed here. Atoms count as bonded within 1.22 times the sum of their covalent radii plus 0.1 Å, and hollows of different stacking aren't told apart.", "search": "The learned potential PET-MAD began 18 scans and 40 guesses with the bonds half made, and refined the lowest, which it also tried at 24 other places. Another learned potential climbed from 32 copies of the lowest tops. DFT tried 2 of the lowest paths, and a lower one may exist. Moves between sites and conformers are taken to be faster than the step. One calculator jumped between all these structures, which is the likely cause of any warning on its trajectory's energy.", "known_errors": ["Against 15 barriers of small molecules on Ru, Rh, Ir and NiAl, derived from measurements (three are those of functionals that match molecular beams, one of them RPBE), the mean absolute error was 0.41 eV (46% of the mean size) in rev-vdW-DF2, 0.50 (55%) in r²SCAN+rVV10, 0.35 (39%) in optB88-vdW and 0.16 (18%) in RPBE. On average rev-vdW-DF2 put the 7 from the gas 0.56 eV (77%) too low, the 5 splittings on the surface 0.29 eV (31%) too low and the 3 recombinations 0.28 eV (22%) too high. In rev-vdW-DF2, 29 differences between them of over 0.2 eV (0.87 on average) were 58% off, and 86% had the right sign. So rev-vdW-DF2 missed our pass mark (0.2 eV and 25%, with differences under 50% off and 85% right in sign). RPBE met it. Trends between faces are barely tested. No measured case had a halogen, a precursor or a large ligand, or was on Mo or a silicide.", "A random 162 steps were searched again on PET-MAD alone, about three times as hard and from another seed. In rev-vdW-DF2 its top was over 0.1 eV lower (about 14% of a typical barrier) in 24, and that much higher in 11. Only 10 of the lower ones were converged saddles that lead to the products, and those were at most 0.5 eV lower.", "As a test of the program alone, VASP made r²SCAN+rVV10 single points on the same structures for 1099 steps of smaller fragments without spin. Its barriers differed from our DFT code's by a mean 0.004 eV (0.6% of their mean size), and by at most 0.03."], "outcome": "The top is a saddle that was converged on DFT's forces, with a negative curvature along its mode. DFT relaxations from its two sides gave the structures before and after it. Those could stop at 0.05 eV/Å, so either may be a shelf and no true minimum.", "top_above_the_reactants_eV": {"rev-vdW-DF2": 0.84, "r²SCAN+rVV10": 0.85, "optB88-vdW": 0.91, "RPBE": 1.01, "range": "0.17 eV, 19% of their mean size (0.07 eV without RPBE)"}, "reaction_energy_eV": {"rev-vdW-DF2": 0.13, "r²SCAN+rVV10": 0.05, "optB88-vdW": 0.22, "RPBE": 0.48, "range": "0.43 eV, 195% of their mean size (0.17 eV without RPBE)", "signs": "agree"}, "rates": {"about": "By transition-state theory, at kT/h over the highest in free energy of the top and the two sides, with no tunnelling, diffusion or count of equivalent paths. Where two fragments meet, a constant is per site, and is to be multiplied by both coverages. The adsorbate's atoms vibrate harmonically on a rigid slab, with imaginary modes and those under 50 cm⁻¹ raised to that, which understates the entropy of what is loosely bound.", "°C": [200, 300, 400], "forward": {"rev-vdW-DF2_zero_point_change_to_the_top_eV": -0.19, "rev-vdW-DF2_prefactor_over_the_top_at_300_°C_per_s": "1.7e+12", "log10_rate_constant_per_s": {"rev-vdW-DF2": [5.3, 6.6, 7.5], "r²SCAN+rVV10": [5.2, 6.4, 7.4], "optB88-vdW": [4.5, 5.9, 6.9], "RPBE": [3.5, 5.0, 6.2], "range": [1.8, 1.6, 1.3], "range_without_RPBE": [0.8, 0.7, 0.6]}}, "backward": {"rev-vdW-DF2_zero_point_change_to_the_top_eV": -0.05, "rev-vdW-DF2_prefactor_over_the_top_at_300_°C_per_s": "1.1e+13", "log10_rate_constant_per_s": {"rev-vdW-DF2": [6.0, 7.3, 8.2], "r²SCAN+rVV10": [5.0, 6.5, 7.5], "optB88-vdW": [6.1, 7.3, 8.2], "RPBE": [7.8, 8.8, 9.5], "range": [2.8, 2.3, 2.0], "range_without_RPBE": [1.1, 0.8, 0.7]}}}, "in_rev-vdW-DF2": {"apart": {"CH3CH2CHC*": "C to 1 Al and 2 Rh", "CH3CHCHC*": "C to 1 Al and 2 Rh; C to 1 Rh (×2)", "H*": "H to 1 Al and 2 Rh"}, "along_the_path": {"before": {"eV_against_the_top_on_the_structures_mesh": -0.78, "parting_C4–H5_Å": 1.11, "bonded": "C to 1 Al and 2 Rh"}, "top": {"eV_against_the_top_on_the_structures_mesh": 0.0, "parting_C4–H5_Å": 1.71, "bonded": "C to 1 Al and 2 Rh; C to 1 Al; H to 1 Rh"}, "after": {"eV_against_the_top_on_the_structures_mesh": -0.37, "parting_C4–H5_Å": 3.6, "bonded": "C to 1 Al and 2 Rh; H to 1 Rh"}}, "at_the_top": {"bonds_to_the_slab_Å": {"C1–Rh(s)": [2.03, 2.06], "C1–Al(s)": [2.14], "C2–Al(s)": [2.46], "H5–Rh(s)": [1.74]}, "own_bonds_Å": {"C1–C2": 1.4, "C2–C4": 1.42, "C4–C7": 1.5}, "bader_charge_e": -0.75, "bader_charges_e": {"C1": -0.65, "C2": -0.11, "C4": -0.03, "C7": 0.04}, "work_function_eV": {"clean": 5.05, "with_it": 4.41}, "d_band_centre_of_the_bonded_atoms_when_clean_eV": -1.61, "largest_move_of_a_slab_atom_Å": 0.2, "wavenumbers_cm-1": "526i 70 126 181 204 222 282 390 451 486 596 650 782 822 907 954 1085 1124 1175 1230 1286 1354 1412 1430 1444 2920 2982 2988 3008 3032", "structure_Å": "C1 0.00 0.00 1.27; C2 0.79 -0.55 2.28; H3 0.50 -1.53 2.69; C4 2.04 -0.03 2.71; H5 3.03 -0.41 1.36; H6 2.21 1.04 2.53; C7 2.81 -0.67 3.82; H8 2.76 -1.77 3.77; H9 3.86 -0.36 3.81; H10 2.39 -0.36 4.79; Al(s) 1.31 -1.01 -0.09; Rh(s) 0.27 1.49 -0.09; Rh(s) -1.37 -0.77 -0.07; Rh(s) 3.82 -0.88 -0.13"}}, "run_times": ["a search for a fragment's poses with the learned potential PET-MAD (74 atoms): 308 s on 16 vCPUs (AMD EPYC).", "a search for a step's saddles with the learned potential PET-MAD (74 atoms): 550 s on 16 vCPUs (AMD EPYC).", "rev-vdW-DF2 search for a saddle and its ends in our DFT code, with the learned potential PET-MAD choosing the steps (74 atoms): 425 s on 16 vCPUs (AMD EPYC).", "rev-vdW-DF2 relaxation of a slab in our DFT code (64 atoms): 21 s on 16 vCPUs (AMD EPYC).", "rev-vdW-DF2 single point on a slab in our DFT code, with a search for lower electronic states, 3 runs (64 to 74 atoms): 12 to 594 s each on 16 vCPUs (AMD EPYC, Intel Xeon).", "r²SCAN+rVV10 single point on a slab in our DFT code, with a search for lower electronic states, 2 runs (64 to 74 atoms): 72 to 104 s each on 16 vCPUs (AMD EPYC).", "optB88-vdW single point on a slab in our DFT code, with a search for lower electronic states, 2 runs (64 to 74 atoms): 21 to 32 s each on 16 vCPUs (AMD EPYC).", "RPBE single point on a slab in our DFT code, with a search for lower electronic states, 2 runs (64 to 74 atoms): 18 to 40 s each on 16 vCPUs (AMD EPYC, Intel Xeon).", "searches for saddles and their ends with a learned potential, and not DFT (74 atoms): 7 s on one shared H100.", "rev-vdW-DF2 force constants of an adsorbate by finite differences in our DFT code, 2 runs (74 atoms): 647 to 928 s each on 16 vCPUs (Intel Xeon)."]}